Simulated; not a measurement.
{"formula": "CaAlSiN3", "space_group": "Cc", "property": "the gap in a hybrid whose exact exchange follows the crystal's screening at every distance", "method": {"name": "a range-separated dielectric-dependent hybrid, starting from the crystal as relaxed in r²SCAN", "program": "dft", "run_in": "DD-RSH-CAM", "in_general": "DD-RSH-CAM (Chen et al., 2018, Phys. Rev. Materials 2, 073803) has full exact exchange at short range, and at long range a share 1/ε∞, by r²SCAN. Elements beyond Ni bring spin–orbit coupling, except beside some lanthanides. Zero-point motion is omitted. On 37 semiconductors without O or Cu, at measured cells, its mean error was 0.16 eV, and plain HSE06's 0.22. Many oxides' gaps are 0.5 to 1 eV too wide. The DFT code gives the permittivity, the screening and the levels. Our own scripts fit the range, and find the band edges, taking levels between the k-mesh's points from a like hybrid of shorter range.", "caveats": ["Al and Si are usually mixed on one site. Here they are ordered, in Cc."]}, "notes": ["The DFT code calculated the crystal as relaxed in r²SCAN, with no atom moved, and made its orbitals self-consistent in the dielectric-dependent hybrid DD-RSH-CAM. Here its share of exact exchange falls from 100% at short range to 22.7% at long range, and the rest is PBE's. The share is half way down when two electrons are 0.34 Å apart."], "structure": {"cell": {"a": 9.85, "b": 5.648, "c": 5.041, "beta": 90.12}, "sites": [["Ca", "4a", 0, 0.1874, 0], ["Al", "4a", 0.1765, 0.3407, 0.4675], ["Si", "4a", 0.3278, 0.1569, 0.9725], ["N", "4a", -0.0051, 0.2535, 0.5072], ["N", "4a", 0.2164, 0.3604, 0.1046], ["N", "4a", 0.2921, 0.1157, 0.6307]], "relaxed_in": "r²SCAN", "starting_structure": "a guess, made by putting its elements into the structure of NaSi2N3 from the Materials Project"}, "values": {"band_gap_by_DD-RSH-CAM_in_eV": 5.74, "excess_of_the_least_direct_gap_over_the_band_gap_by_DD-RSH-CAM_in_eV": 0.03, "electronic_permittivity_by_r²SCAN": 4.4, "inverse_range_of_the_screening_in_Å⁻¹": 1.41}, "notes_on_the_results": {"notes": ["The share at long range is the inverse of the electronic permittivity, which by perturbation theory in r²SCAN is 4.40, the mean of the principal values 4.31, 4.39 and 4.49.", "The inverse range, μ = 1.41 Å⁻¹, is fitted to the screening, as calculated at 574 wavevectors in the random-phase approximation on r²SCAN's bands.", "Band gap in DD-RSH-CAM, without spin–orbit coupling: 5.74 eV, indirect, from a point near k = (0, 0, 0.17) to Γ. At their nearest, the two edges' k-points lie 0.21 Å⁻¹ apart. The least direct gap is 5.77 eV, at Γ. Here k is in the reciprocal axes of the conventional cell."]}, "run_times": {"this_calculation": ["r²SCAN DFPT permittivity and Born charges with their ground state (12 atoms, 72 k-points, further k-points of its own for the field's response): 9 s on 16 vCPUs (Intel Xeon).", "RPA@r²SCAN dielectric matrix at one q-point with its ground state (12 atoms, 4 k-points, 1,259 empty bands, 150 eV screening cutoff): 14 s on 16 vCPUs (Intel Xeon).", "DD-RSH-CAM single point (12 atoms, 36 k-points): 30 s on 16 vCPUs (Intel Xeon).", "DD-RSH-CAM's screened stand-in single point with band energies (12 atoms, 36 k-points, bands at 3 k-points): 21 s on 16 vCPUs (AMD EPYC).", "Together these used 20 vCPU-minutes."]}}